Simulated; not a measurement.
{"formula": "BaCd2S3", "space_group": "Cmc2_1", "property": "spin–orbit splittings at the band edges", "method": {"name": "r²SCAN with spin–orbit coupling", "program": "dft", "known_error": "In our tests on 11 semiconductors with no atom heavier than tellurium, r²SCAN's split-off energies were typically 5% under the measured ones (in Carrier and Wei, arXiv:cond-mat/0403409), while its gaps are usually too narrow, and its spin splittings have had only one test against measurement (Sakano et al., arXiv:1205.3005)."}, "notes": ["The bands, and so the gap, were made self-consistent with spin–orbit coupling, with no atom moved.", "The remaining notes are on the crystal's structure and ground state.", "The gap in r²SCAN+rVV10 is typically 20 to 30% too narrow, by our tests."], "values": {"r²SCAN_gap_without_the_coupling_eV": 2.16, "r²SCAN_gap_with_the_coupling_eV": 2.16, "valence_top_at": "Γ", "conduction_bottom_at": "Γ", "valence_spin_splitting_meV": 0, "valence_spin_splitting_coefficient_α_eV_Å": 0.06, "conduction_spin_splitting_meV": 0, "conduction_spin_splitting_coefficient_α_eV_Å": "under 0.05"}, "structure": {"cell": {"a": 13.298, "b": 7.927, "c": 6.662}, "sites": [["Ba", "4a", 0, 0.1931, 0], ["Cd", "8b", 0.1728, 0.3301, 0.4663], ["S", "4a", 0, 0.1968, 0.5183], ["S", "8b", 0.1961, 0.3728, 0.0928]], "relaxed_in": "r²SCAN+rVV10", "starting_structure": "a calculated one from the Alexandria database"}, "ground_state": {"method": "r²SCAN+rVV10", "program": "dft", "energy_above_hull_meV_per_atom": 97, "magnetic_order": "none"}, "notes_on_the_results": {"notes": ["Without the coupling, neither edge is a threefold level that lies clear of the other bands, so no split-off energy is given.", "Spins at the valence edge: the band's two branches lie within 1 meV of each other. Near Γ they part by 2αk, with a linear coefficient α of 0.06 eV Å along [0 1 0], under 0.05 along [1 0 0], and next to nothing at right angles to both. The spins mix Rashba's pattern with Dresselhaus's. Their component along any one axis makes up at most 88% of their squared length, with each direction of k weighted by its splitting squared. Rashba's pattern makes up 82% of the spins' squared length, with the same weights.", "Spins at the conduction edge: the band's two branches lie within 1 meV of each other. Near Γ they have no splitting that is linear in k, or one with a coefficient under 0.05 eV Å. The fit gives about 0.008, which is too small to be resolved here."]}, "run_times": {"this_property": ["r²SCAN single point, 2 runs (12 atoms): 14 s (36 k-points) and 43 s (120 k-points) on 4 vCPUs (Intel Xeon).", "r²SCAN single point with band energies (12 atoms, 36 k-points, bands at 51 k-points): 16 s on 16 vCPUs (Intel Xeon).", "r²SCAN single point with band energies (12 atoms, 36 k-points, bands at 4 k-points): 16 s on 4 vCPUs (Intel Xeon).", "r²SCAN+SOC single point with band energies (12 atoms, 36 k-points, with a search for the band edges over many further k-points): 2.0 min on 16 vCPUs (Intel Xeon).", "Together these used 41 vCPU-minutes."]}}